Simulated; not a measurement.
{"formula": "La4AsP2", "space_group": "Cmcm", "property": "magnetic ground state among collinear orders", "method": {"name": "r²SCAN+rVV10", "program": "dft", "known_error": "On metals with no moment on V to Ni or in an f shell in our tests, it told rightly whether a magnet has a net moment or is an antiferromagnet in 4 of 7, gave moments to 7 of 18 that have no magnetic order, and made weak magnets' moments several times too large. Its competing phases and elements may have used any of our builds. Put on one zero, their energies agreed within 0.13 meV per atom in nine of ten, but about one magnetic run in fifty ended in another state."}, "notes": ["The moments are spins alone, and a site's is that within a sphere whose radius is about 0.4 of its atom's shortest bond.", "A label such as La2 counts that element's sites, in the structure's order."], "caution": "Some of these results are doubtful; see the notes after them.", "structure": {"cell": {"a": 4.236, "b": 13.931, "c": 13.929}, "sites": [["La", "4a", 0, 0, 0], ["La", "4c", 0, 0.4493, 0.25], ["La", "8f", 0, 0.2727, 0.6232], ["As", "4c", 0, 0.104, 0.25], ["P", "8f", 0, 0.3618, 0.0616]], "relaxed_in": "r²SCAN+rVV10", "starting_structure": "a calculated one from the Alexandria database"}, "values": {"magnetic_order": "antiferromagnetic", "kind_of_order_is_decided_in_this_method": true, "net_moment_μB_per_formula_unit": 0.0, "site_moments_μB": {"La2": [0.09, -0.09], "La3": [0.05, -0.05]}, "list_of_orders": [{"order": "the ground state's order", "energy_meV_per_magnetic_atom": -17.6}, {"order": "parallel spins", "energy_meV_per_magnetic_atom": 0}, {"order": "no moments", "energy_meV_per_magnetic_atom": 49}]}, "ground_state": {"method": "r²SCAN+rVV10", "program": "dft", "energy_above_hull_meV_per_atom": 31}, "notes_on_the_results": {"notes": ["By their coarse meshes of k-points, the list's energies can be several meV off.", "Spins are parallel out to 4.24 Å, and opposed in all of the La2–La2 pairs at 7.11 Å and in none at 7.28 Å. The spins form alternating (001) layers, 7.0 Å apart. Only some starts reach its moments, and DFT often gives such a metal moments that the real one lacks, so this one's may not be real.", "This is the lowest state found from eight collinear starts. The list's distances and energies, per magnetic atom, are from rougher runs with fewer k-points, on the structure relaxed from parallel spins. With the full k-points, and relaxed only where that promised a gain, this state lies 19.6 meV per magnetic atom below parallel spins. Relaxing this order promised next to no gain, so its structure is the one to which the parallel start relaxed. Most of the moment lies outside the spheres of the atoms that count as magnetic, so these energies aren't couplings between those atoms' spins. The atoms that count as magnetic here are 1/4 of the La."]}}